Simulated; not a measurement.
{"formula": "Ba2Ag2ZnO2Se2", "space_group": "I4/mmm", "property": "Bader charges", "method": {"name": "r²SCAN, with Bader's analysis of the density", "program": "our DFT code", "known_error": "In our tests on over 100 crystals, our DFT code's and VASP's mean charges of an element differed by 0.01 e in the median, and by about 0.3 e at most, in perchlorates, where our DFT code's match a calculation with all the electrons."}, "notes": ["A Bader charge is not an oxidation state: in a salt it's usually smaller, and in an alloy it also counts how the atoms share the space.", "Our own script averages the atoms' charges, and gives any maximum of the density on a bond between two like atoms of a non-metal or metalloid to those atoms.", "The remaining notes are on the crystal's structure and ground state.", "r²SCAN puts Cu's and Ag's filled d levels too high, so such a compound's gap is typically 0.6 to 1.1 eV too narrow, and can close."], "caution": "The crystal's structure or ground state is in some doubt; see the notes after the results.", "values": {"mean_charges_e": {"Ag": 0.25, "Ba": 1.48, "Zn": 1.18, "O": -1.37, "Se": -0.96}, "mean_basin_volumes_Å3": {"Ag": 19.5, "Ba": 23.6, "Zn": 11.5, "O": 13.9, "Se": 27.8}}, "structure": {"cell": {"a": 4.226, "c": 20.275}, "sites": [["Ag", "4d", 0, 0.5, 0.25], ["Ba", "4e", 0, 0, 0.4134], ["Zn", "2a", 0, 0, 0], ["O", "4c", 0, 0.5, 0], ["Se", "4e", 0, 0, 0.1621]], "relaxed_in": "r²SCAN", "starting_structure": "a calculated one from the Open Quantum Materials Database"}, "ground_state": {"method": "r²SCAN", "program": "our DFT code", "energy_above_hull_meV_per_atom": 42, "magnetic_order": "none"}, "notes_on_the_results": {"notes": ["The remaining notes are on the crystal's structure and ground state.", "Another structure of this formula, one from the Materials Project in space group Cmce, lies 21 meV per atom below the crystal."]}, "run_times": {"this_property": ["Our DFT code, r²SCAN single point with Bader charges (9 atoms, 243 k-points): 12 s on 4 vCPUs (AMD EPYC)."]}}